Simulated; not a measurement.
{"formula": "Ca2PtGe3", "space_group": "P6/mmm", "property": "electron–phonon coupling and superconductivity", "method": {"name": "Harmonic phonons and their coupling to the electrons by linear response in PBEsol, with spin–orbit coupling, and then the isotropic Eliashberg equations, with an assumed μ* of 0.13, the conventional value (arXiv:cond-mat/9604124), which we take at the phonons' root mean square energy", "program": "dft", "known_error": "In our tests on 11 heavy superconductors it gave 0.4 to 3.4 times the measured transition temperatures, and typically 0.8 times."}, "notes": ["The mesh of phonons stands for a supercell 12 Å wide. The electrons' smearing of 0.4 eV, with which the phonons were calculated, can hide a weak charge-density wave. For the sums over the Fermi surface, the phonons and their coupling were interpolated onto a much denser mesh.", "A transition temperature of zero means that none was found down to 0.1 K.", "It's in PBEsol since we don't run r²SCAN's linear response with spin–orbit coupling."], "caution": "Some of these results are doubtful; see the notes after them.", "structure": {"cell": {"a": 8.456, "c": 4.23}, "sites": [["Ca", "1a", 0, 0, 0], ["Ca", "3f", 0.5, 0, 0], ["Pt", "2d", "1/3", "2/3", 0.5], ["Ge", "6m", 0.1672, 0.3344, 0.5]], "relaxed_in": "r²SCAN", "starting_structure": "a calculated one from the Open Quantum Materials Database"}, "values": {"electron_phonon_coupling_lambda": 0.3, "lambda_by_the_element_that_moves": {"Ca": 0.07, "Pt": 0.05, "Ge": 0.17}, "three_lowest_branches_share_of_lambda_percent": 19, "most_strongly_coupled_share_of_the_zone_that_gives_half_of_lambda_percent": 33, "superconducting_temperature_K": 0.0, "superconducting_temperature_at_other_mu_star_K": {"0.10": 0, "0.16": 0}, "superconducting_temperature_anisotropic_K": 0.0, "sommerfeld_coefficient_with_phonon_enhancement_mJ_per_K2_per_mol_of_formula_units": 4.3, "states_of_both_spins_at_fermi_level_per_eV_per_atom": 0.23, "plasma_energy_eV": 2.9, "root_mean_square_fermi_speed_1e6_m_per_s": 0.55, "coupling_weighted_logarithmic_mean_phonon_energy_meV": 12, "coupling_weighted_root_mean_square_phonon_energy_meV": 16, "lambda_times_mean_square_phonon_energy_meV2": 73, "phonon_energy_below_which_half_of_lambda_lies_meV": 10, "highest_phonon_energy_meV": 34}, "ground_state": {"method": "r²SCAN", "program": "dft", "energy_above_hull_meV_per_atom": 0, "magnetic_order": "none"}, "notes_on_the_results": {"notes": ["The values aren't for the structure given, but for the one to which it relaxes again in PBEsol without spin–orbit coupling, where its volume is 2.1% smaller.", "With an eighth of the points on the mesh for the Fermi surface, λ comes out 2% higher. The full mesh's density of states is within 3% of the converged one. The phonons' own mesh wasn't refined. At q = (0, 0, 0.5) and q = (0.5, 0, 0.5) in the reciprocal axes of the cell that is given, where a distortion would double the primitive cell, the phonons are merely interpolated, so an instability there could be missed."]}, "run_times": {"this_property": ["PBEsol single point, 2 runs (12 atoms): 7 s (54 k-points) and 21 s (432 k-points) on 4 vCPUs (AMD EPYC).", "PBEsol relaxation (12 atoms, 225 k-points, 5 steps): 20 s on 4 vCPUs (AMD EPYC).", "PBEsol+SOC DFPT electron–phonon coupling with its ground state, Boltzmann resistivity and Eliashberg equations (12 atoms, 324 k-points, 12-point q-mesh, 6,144-point fine k- and q-mesh): 54 min on 60 vCPUs (Intel Xeon).", "Together these used 54 vCPU-hours."]}}